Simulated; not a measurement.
{"formula": "CsGdCdSe3", "space_group": "Cmcm", "property": "the band gap in LAK, TASK, mTASK or HLE17, semilocal stand-ins for a hybrid", "method": {"name": "a meta-GGA made for gaps, starting from the crystal as relaxed in r²SCAN+rVV10", "program": "VASP 6.6.1", "settings": {"functional": "TASK"}, "run_in": "TASK", "in_general": "Each meta-GGA is self-consistent on the ground state's structure and magnetic order, without spin–orbit coupling. In our tests against measured gaps, mean errors for s–p semiconductors and wide-gap insulators were: TASK +0.1 and −0.5 eV, mTASK +0.4 and +0.5, LAK −0.2 and −2.4, HLE17 −0.3 and −1.7, and r²SCAN −0.6 and −2.5. All were low for oxides with empty d shells, and TASK averaged −0.7 in oxides and fluorides. VASP gives the levels, and our own scripts find the band edges. Any check in GPAW calls Libxc through a wrapper of our own for LAK and HLE17, and makes some of its PAW files afresh.", "caveats": ["In an insulator, potentials of this kind put the f levels of Gd too near the Fermi level. So a real gap that involves them usually comes out too small, and is often missing where the shell holds electrons."]}, "notes": ["In an insulator, potentials of this kind put the f levels of Gd too near the Fermi level. So a real gap that involves them usually comes out too small, and is often missing where the shell holds electrons."], "structure": {"cell": {"a": 4.281, "b": 15.797, "c": 11.156}, "sites": [["Cs", "4c", 0, 0.2571, 0.25], ["Gd", "4a", 0, 0, 0], ["Cd", "4c", 0, 0.5423, 0.25], ["Se", "4c", 0, 0.9403, 0.25], ["Se", "8f", 0, 0.3782, 0.5463]], "relaxed_in": "r²SCAN+rVV10", "starting_structure": "a measured one from the Crystallography Open Database"}, "values": {"band_gap_in_TASK_in_eV": 3.3, "excess_of_the_least_direct_gap_over_the_band_gap_in_TASK_in_eV": 0.02}, "notes_on_the_results": {"notes": ["Band gap in TASK, by VASP, on the structure and in the magnetic order that r²SCAN+rVV10 gave: 3.30 eV, indirect. The least direct gap is 3.31 eV. That is in the zone of the magnetic cell, which is twice as large as the crystal's primitive cell and folds its bands.", "Band gap in r²SCAN+rVV10 itself, by our DFT code in the ground state: 2.55 eV, indirect.", "Moments within atomic spheres in TASK: Gd 7.01 μB (r²SCAN+rVV10 has 6.99)."]}, "run_times": {"this_calculation": ["VASP, TASK ground state and band-edge search, including its r²SCAN start (24 atoms, 12 k-points, spin-polarised): 85 min on 16 vCPUs (Intel Xeon)."]}}